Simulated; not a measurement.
{"formula": "C8H20N2NiO6", "space_group": "P2_1/c", "property": "orbital make-up of the electronic states", "method": {"name": "r²SCAN+rVV10, with Löwdin's projections of the states", "program": "our DFT code", "known_error": "In our tests on 61 crystals, our DFT code and VASP agreed within 0.05 eV on a centre and 1 point on a share nine times in ten, but another choice of orbitals often changes a share by 10 to 60% of itself, and typically moves a centre by 0.1 eV, or by 0.3 for an early metal's d and 0.7 for a metal's p."}, "notes": ["Our DFT code projects the states on free atoms' orbitals, made orthogonal by Löwdin's method, and our own script averages over energy, so counts and shares are approximate.", "A shell's centre is the mean energy of the middle 80% of its filled states, over all its element's atoms, and its marks are the means around their 10% and 90% points. Its count includes its share of the bonds, so a formally empty shell has one too.", "Energies are from the valence-band top, and states are counted down to −12 eV. A shell may have gaps between its marks, so its centre is a mean and needn't be a level. Weight in a distant band can pull a mark far out, and the centre too.", "The shares of the highest filled and the lowest empty state are means over any states that are degenerate with them. Those within 0.3 eV can differ, since a flatter band nearby can outweigh that state.", "The rest of the states lies in shells that aren't named, such as most elements' outer s, or in no orbital, as between the atoms. Most metals' empty p shells aren't projected on, so their neighbours' counts and shares take in part of that weight.", "The remaining notes are on the crystal's structure and ground state.", "Without a U, the gap in r²SCAN+rVV10 of a compound with moments on an open d shell can be several times too narrow.", "r²SCAN+rVV10 can choose the wrong magnetic order, or give one to a crystal that really has none."], "caution": "Some of these results are doubtful; see the notes after them.", "structure": {"cell": {"a": 5.205, "b": 8.884, "c": 12.892, "beta": 92.17}, "sites": [["N", "4e", 0.2294, 0.1614, 0.9357], ["H", "4e", 0.044, 0.5913, 0.9016], ["H", "4e", 0.0567, 0.6627, 0.3501], ["H", "4e", 0.1618, 0.6491, 0.027], ["H", "4e", 0.1595, 0.1982, 0.8652], ["H", "4e", 0.3109, 0.109, 0.4746], ["H", "4e", 0.3542, 0.2422, 0.5753], ["H", "4e", 0.3186, 0.5365, 0.2442], ["H", "4e", 0.4125, 0.1233, 0.9253], ["H", "4e", 0.449, 0.1456, 0.7323], ["H", "4e", 0.4766, 0.5022, 0.8587], ["Ni", "2a", 0, 0, 0], ["C", "4e", 0.0407, 0.6817, 0.9593], ["C", "4e", 0.2318, 0.2114, 0.5083], ["C", "4e", 0.2851, 0.0216, 0.2088], ["C", "4e", 0.4892, 0.0261, 0.7223], ["O", "4e", 0.1275, 0.1158, 0.2431], ["O", "4e", 0.1515, 0.6842, 0.4186], ["O", "4e", 0.271, 0.535, 0.6184]], "relaxed_in": "r²SCAN+rVV10", "starting_structure": "a measured one from the Crystallography Open Database"}, "values": {"filled_shells": {"N 2p": {"electrons_per_atom": 4.1, "centre_eV": -5.88, "lower_mark_eV": -9.1, "upper_mark_eV": -2.2}, "H 1s": {"electrons_per_atom": 0.6, "centre_eV": -6.36, "lower_mark_eV": -10.2, "upper_mark_eV": -3.6}, "Ni 3d": {"electrons_per_atom": 8.3, "centre_eV": -1.62, "lower_mark_eV": -4.4, "upper_mark_eV": -0.6}, "C 2p": {"electrons_per_atom": 2.6, "centre_eV": -6.23, "lower_mark_eV": -8.8, "upper_mark_eV": -3.5}, "O 2p": {"electrons_per_atom": 4.7, "centre_eV": -4.59, "lower_mark_eV": -8.6, "upper_mark_eV": -1.8}}, "shares_within_0.3_eV_of_the_valence_band_top_percent": {"Ni 3d": 40, "N 2p": 29, "O 2p": 18, "C 2p": 3, "H 1s": 3, "the rest": 7}, "shares_within_0.3_eV_of_the_conduction_band_bottom_percent": {"Ni 3d": 83, "O 2p": 11, "C 2p": 2, "H 1s": 1, "the rest": 4}, "shares_of_the_highest_filled_state_percent": {"Ni 3d": 38, "N 2p": 29, "O 2p": 22, "C 2p": 4, "H 1s": 2, "the rest": 5}, "shares_of_the_lowest_empty_state_percent": {"Ni 3d": 83, "O 2p": 10, "C 2p": 2, "H 1s": 1, "the rest": 4}, "other_spins_edge_below_the_valence_band_top_eV": 0.62, "other_spins_edge_above_the_conduction_band_bottom_eV": 1.16, "top_and_bottom_have_opposite_spins": true}, "ground_state": {"method": "r²SCAN+rVV10", "program": "our DFT code", "energy_above_hull_meV_per_atom": 96, "magnetic_order": "ferromagnetic", "kind_of_order_is_decided_in_this_method": false}, "notes_on_the_results": {"notes": ["What a shell has below the lowest energy that is counted, as in the 2s bands of N, O and F, is left out, so its count can be short. That limit may run through a band here, so the marks and centres of H 1s may depend on it.", "The remaining notes are on the crystal's structure and ground state.", "Its volume ends 7% smaller than in the measured structure from which it began. The calculation leaves out thermal and zero-point expansion.", "The magnetic order is undecided, since the lowest states are too close to rank with confidence."]}, "run_times": {"this_property": ["Our DFT code, r²SCAN+rVV10 single point with density of states (74 atoms, 45 k-points, 385-point k-mesh for the density of states, spin-polarised): 7.4 min on 16 vCPUs (Intel Xeon)."]}}